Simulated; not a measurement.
{"formula": "AlAs", "space_group": "F-43m", "property": "the cohesive energy", "method": {"name": "diffusion Monte Carlo on cohesion, starting from the crystal as relaxed in r²SCAN", "program": "QMCPACK 4.4.0; Quantum ESPRESSO 7.5", "as_run": ["QMCPACK calculated the energy by diffusion Monte Carlo, with the nodes of LDA's orbitals, for the structure that r²SCAN relaxed, and moved no atom."], "by_quantity": ["cohesive energy: diffusion Monte Carlo"], "in_general": "Fixed-node diffusion Monte Carlo on LDA's orbitals with ccECP pseudopotentials, extrapolated from two supercells and two time steps, without vibrations or spin–orbit coupling. In our tests this set-up missed twelve simple crystals' measurements without zero-point energy (Goldzak et al., 2022) by 0.05 eV per atom on average and 0.12 at most. r²SCAN's average was 0.06. This set-up missed some compounds of Ti or later groups' metals by up to 0.8. Quantum ESPRESSO gives the crystal's orbitals and size corrections, and QMCPACK its energy. The free atoms are QMCPACK's on PySCF's orbitals, or PySCF's alone for H, Li, Be, Na and Mg. Our own scripts extrapolate the energies.", "caveats": ["The error is that of the walks' statistics and of the extrapolation from two supercells to an endless crystal, with an allowance for the fixed nodes and the pseudopotentials. That allowance, 0.06 eV per atom, mostly cancels between two forms of one formula. But a run scatters by about 0.02, or about its statistical error where that is larger, and such scatter doesn't cancel."]}, "notes": ["QMCPACK calculated the energy by diffusion Monte Carlo, with the nodes of LDA's orbitals, for the structure that r²SCAN relaxed, and moved no atom.", "The error is that of the walks' statistics and of the extrapolation from two supercells to an endless crystal, with an allowance for the fixed nodes and the pseudopotentials. That allowance, 0.06 eV per atom, mostly cancels between two forms of one formula. But a run scatters by about 0.02, or about its statistical error where that is larger, and such scatter doesn't cancel. The statistical error is a chosen aim, which longer walks would lower."], "structure": {"cell": {"a": 5.678}, "sites": [["Al", "4a", 0, 0, 0], ["As", "4c", 0.25, 0.25, 0.25]], "relaxed_in": "r²SCAN", "starting_structure": "a measured one from the Crystallography Open Database"}, "values": {"cohesive_energy_by_diffusion_Monte_Carlo_in_eV_per_atom": 3.82, "correction_by_diffusion_Monte_Carlo_to_the_cohesive_energy_in_eV_per_atom": -0.04}, "notes_on_the_results": {"notes": ["Cohesive energy by diffusion Monte Carlo: 3.82 ± 0.07 eV per atom, from free atoms with the same pseudopotentials, without zero-point motion.", "r²SCAN itself gives 3.86 eV per atom, so the correction by diffusion Monte Carlo is −0.04 ± 0.07.", "The walks were in supercells of 16 and 60 atoms at a time step of 0.025 Ha⁻¹, and in the smaller at 0.05 too. Their cohesive energies were first corrected in LDA, by +0.061 and −0.035 eV per atom for their k-points, and by −0.329 and −0.088 for their size, after Kwee, Zhang and Krakauer (2008). The extrapolation to an endless crystal then changes the larger's by −0.017, and that to no time step by −0.012. The walks' statistics alone give an error of 0.013. In our tests this set-up bound four binary compounds of Mg or Al too weakly, by 0.05 to 0.12 eV per atom, so the cohesive energy of AlAs may be too low by about that much."], "on_the_method": {"caveats": ["The walks' statistics alone give an error of 0.013. In our tests this set-up bound four binary compounds of Mg or Al too weakly, by 0.05 to 0.12 eV per atom, so the cohesive energy of AlAs may be too low by about that much."], "uncertainty_of_the_calculation": {"cohesive energy": "0.07 eV per atom"}}}, "run_times": {"this_calculation": ["Quantum ESPRESSO, LDA ground states without and with the KZK finite-size correction (2 atoms, 288 k-points, 100 Ry cutoff): 11 s on 16 vCPUs (AMD EPYC)."]}}